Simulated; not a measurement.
{"formula": "Ti3VC3", "space_group": "Cmcm", "property": "relaxed structure and formation energy", "method": {"name": "r²SCAN", "program": "dft", "known_error": "On magnetic metals in our tests, it missed measured formation enthalpies by 0.08 eV per atom and volumes by 2% on average. Its competing phases and elements may have used any of our builds. Put on one zero, their energies agreed within 0.13 meV per atom in nine of ten, but about one magnetic run in fifty ended in another state."}, "notes": ["A learned potential took the relaxation's first steps, and DFT finished it. No distortion of lower symmetry was looked for, except any that an order of spins or orbitals brings, so the crystal may be unstable against one.", "The hull is built from a list of measured and predicted phases of these elements, in the same method. Most of those were relaxed by a learned potential and then loosely by DFT, which in a few left the potential's cell as it was.", "In our tests the cohesive energies of 22 transition metals missed by 0.4 eV per atom on average, and a compound carries its elements' errors in proportion.", "The states at the Fermi level are averaged over about 0.1 eV.", "A label such as Ti1 counts that element's sites, in the structure's order.", "The formation energy is relative to ω-Ti (lower in r²SCAN than its usual form), bcc V and graphite.", "Our list of phases has no other structure of this formula, so none was compared.", "r²SCAN can give a metal moments that are too large, or that the real one lacks, and can choose the wrong order."], "structure": {"cell": {"a": 8.284, "b": 8.668, "c": 4.35}, "sites": [["Ti", "4c", 0, 0.1135, 0.25], ["Ti", "8g", 0.2472, 0.3763, 0.25], ["V", "4c", 0, 0.6468, 0.25], ["C", "4c", 0, 0.8731, 0.25], ["C", "8g", 0.2391, 0.6243, 0.25]], "relaxed_in": "r²SCAN", "before_relaxation": {"source": "a calculated one from the Alexandria database", "space_group": "Cmcm", "cell": {"a": 8.345, "b": 8.664, "c": 4.348}, "sites": [["Ti", "4c", 0, 0.114, 0.25], ["Ti", "8g", 0.2487, 0.3758, 0.25], ["V", "4c", 0, 0.6445, 0.25], ["C", "4c", 0, 0.8723, 0.25], ["C", "8g", 0.2396, 0.6241, 0.25]]}}, "values": {"formation_energy_eV_per_atom": -0.818, "energy_above_hull_meV_per_atom": 78, "cohesive_energy_eV_per_atom": 6.76, "band_gap_eV": 0.0, "states_at_fermi_level_per_eV_per_atom": 0.27, "unenhanced_sommerfeld_coefficient_mJ_per_K2_per_mol_of_atoms": 0.65, "density_g_per_cm3": 4.9, "volume_Å3_per_atom": 11.16, "magnetic_order": "antiferromagnetic", "kind_of_order_is_decided_in_this_method": true, "net_moment_μB_per_formula_unit": 0.0, "dimensions_of_bonding": 3, "is_polar": false, "nearest_neighbours_Å": {"V–C": 1.96, "Ti–C": 2.08}, "neighbours": {"Ti1": "5 C (1 at 2.08, 2 at 2.16 and 2 at 2.18 Å), 10 Ti (4 at 2.93, 4 at 3.02 and 2 at 3.06 Å) and 2 V at 3.01 Å", "Ti2": "5 C at 2.09 to 2.19 Å, 4 V (1 at 2.89, 2 at 2.99 and 1 at 3.11 Å) and 8 Ti at 2.93 to 3.09 Å", "V": "3 C (1 at 1.96 and 2 at 1.99 Å), 10 Ti at 2.89 to 3.11 Å and 2 V at 3.35 Å", "C1": "1 V at 1.96 Å and 5 Ti (1 at 2.08, 2 at 2.09 and 2 at 2.18 Å)", "C2": "1 V at 1.99 Å and 5 Ti at 2.15 to 2.19 Å"}, "lowest_mixture_of_other_formulas": [{"formula": "Ti6C5", "space_group": "C2/m", "share_of_atoms": 0.786, "formation_energy_eV_per_atom": -0.984, "structure_is_from": "Alexandria"}, {"formula": "V2C", "space_group": "Pnma", "share_of_atoms": 0.214, "formation_energy_eV_per_atom": -0.572, "structure_is_by_analogy": true}], "energy_above_that_mixture_meV_per_atom": 78}, "notes_on_the_results": {"notes": ["Through its 5 C, Ti1 shares edges with 8 Ti, and corners with 4 Ti (Ti–C–Ti 89 to 174°) and 5 V. Through its 5 C, Ti2 shares edges with 7 Ti and 1 V, and corners with 6 Ti (Ti–C–Ti 89 to 178°) and 3 V. Through its 3 C, V shares edges with 2 Ti, and corners with 11 Ti.", "The V₂C in the mixture lies 9 meV per atom below a measured form, which is in space group Pbcn (COD 1533881).", "It has no gap, as the valence and conduction bands overlap, by at least 0.67 eV."]}, "run_times": {"relaxation_and_ground_state": ["The learned potential PET-OMat, first guess at the structure, which DFT may not use (14 atoms): 13 s on 4 vCPUs (AMD EPYC).", "r²SCAN single point, 6 runs (14 atoms): from 12 s (54 k-points, spin-polarised) to 46 s (200 k-points, spin-polarised, light settings) on 4 vCPUs (AMD EPYC), summing to 2.5 min.", "r²SCAN single point, 7 runs (spin-polarised): from 8 s (14 atoms, 252 k-points, light settings) to 24 s (14 atoms, 600 k-points) on 16 vCPUs (AMD EPYC), summing to 1.8 min.", "r²SCAN relaxation, 2 runs (14 atoms, 250 k-points, spin-polarised): 18 s (5 steps) and 21 s (4 steps) on 16 vCPUs (AMD EPYC).", "r²SCAN single point, 3 runs (28 atoms, spin-polarised, light settings): from 42 s (100 k-points) to 73 s (126 k-points) on 16 vCPUs (AMD EPYC), summing to 2.6 min.", "r²SCAN single point with band energies, 4 runs (14 atoms, 600 k-points, spin-polarised): from 21 s (bands at 17 k-points) to 99 s (bands at 795 k-points) on 16 vCPUs (AMD EPYC), summing to 3.4 min.", "Together these used 2.4 vCPU-hours."]}}